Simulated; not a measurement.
{"formula": "Na3GaB4O9", "space_group": "P2_1/m", "property": "elastic stiffness", "method": {"name": "r²SCAN, from the stresses under strains of about 1% with the atoms relaxed, at 0 K", "program": "dft", "known_error": "In our tests of r²SCAN on semiconductors and insulators without moments, the bulk modulus was typically 6% from the measured one (167 crystals), and the shear modulus 4%, mostly too high (57)."}, "notes": ["The constants are the independent ones, in Voigt's notation, with x along a and y in the plane of a and b.", "The first three moduli are a polycrystal's, as Hill's means of Reuss's and Voigt's bounds, and they give the sound speeds and the Debye temperature. The hydrostatic bulk modulus is a single crystal's, in the limit of zero pressure. The minimum conductivity is Cahill's estimate of what vibrations alone would carry in the same solid fully disordered, at high temperature, and isn't the crystal's.", "An elastically stable crystal can still have unstable vibrations.", "The remaining notes are on the crystal's structure and ground state.", "The gap in r²SCAN is typically 20 to 30% too narrow, by our tests."], "values": {"bulk_modulus_GPa": 62.6, "shear_modulus_GPa": 34.2, "young_modulus_GPa": 86.7, "poisson_ratio": 0.27, "elastically_stable": true, "elastic_constants_GPa": {"C11": 118, "C12": 34.8, "C13": 42.3, "C22": 131, "C23": 31.6, "C33": 114, "C44": 48.5, "C55": 27.8, "C66": 22.8, "C15": -14.3, "C25": 1.6, "C35": -16.3, "C46": -7.0}, "density_g_per_cm3": 2.99, "hydrostatic_bulk_modulus_GPa": 60.7, "bulk_modulus_bounds_GPa": [60.7, 64.6], "shear_modulus_bounds_GPa": [31.5, 36.8], "universal_anisotropy_index": 0.9, "bulk_over_shear_modulus": 1.83, "young_moduli_along_x_y_z_GPa": [94.3, 115, 90.4], "linear_compressibilities_along_x_y_z_per_TPa": [5.66, 4.51, 6.31], "longitudinal_sound_speed_km_per_s": 6.02, "transverse_sound_speed_km_per_s": 3.38, "mean_sound_speed_km_per_s": 3.76, "debye_temperature_K": 509, "minimum_lattice_thermal_conductivity_W_per_m_K": 1.5}, "structure": {"cell": {"a": 6.216, "b": 8.688, "c": 6.794, "beta": 99.28}, "sites": [["Na", "2e", 0.0767, 0.25, 0.0045], ["Na", "4f", 0.2477, 0.5332, 0.3231], ["Ga", "2e", 0.2925, 0.25, 0.6343], ["B", "2e", 0.484, 0.25, 0.2798], ["B", "2e", 0.6229, 0.25, 0.9719], ["B", "4f", 0.2541, 0.5446, 0.7804], ["O", "2e", 0.2824, 0.25, 0.3635], ["O", "2e", 0.4335, 0.25, 0.0656], ["O", "2e", 0.576, 0.25, 0.7586], ["O", "4f", 0.137, 0.0867, 0.72], ["O", "4f", 0.2346, 0.6106, 0.9602], ["O", "4f", 0.3839, 0.6081, 0.6553]], "relaxed_in": "r²SCAN", "starting_structure": "a measured one from the Crystallography Open Database"}, "ground_state": {"method": "r²SCAN", "program": "dft", "energy_above_hull_meV_per_atom": 0, "magnetic_order": "none"}, "run_times": {"this_property": ["r²SCAN relaxation in a fixed cell for the elastic constants, 9 runs (34 atoms, 60 k-points): from 16 s (4 steps) to 33 s (6 steps) on 16 vCPUs (AMD EPYC), summing to 3.9 min."]}}